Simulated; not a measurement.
{"formula": "CrO2", "space_group": "P4_2/mnm", "property": "relaxed structure and formation energy", "method": {"name": "r²SCAN+U (U = 1 eV on Cr)", "program": "dft", "known_error": "On oxides and halides with a U in our tests, it missed measured formation enthalpies by 0.03 eV per atom and volumes by 1% on average. Its competing phases and elements may have used any of our builds. Put on one zero, their energies agreed within 0.13 meV per atom in nine of ten, but about one magnetic run in fifty ended in another state."}, "notes": ["A learned potential took the relaxation's first steps, and DFT finished it. No distortion of lower symmetry was looked for, except any that an order of spins or orbitals brings, so the crystal may be unstable against one.", "The hull is built from a list of measured and predicted phases of these elements, in the same method. Most of those were relaxed by a learned potential and then loosely by DFT, which in a few left the potential's cell as it was.", "The energies of the metals with a U, and of O₂, F₂ and Cl₂, each have a shift that is fitted to measured formation enthalpies.", "The states at the Fermi level are averaged over about 0.1 eV.", "The formation energy is relative to Cr's fitted energy and O₂'s fitted energy.", "r²SCAN+U can choose the wrong magnetic order, or give one to a crystal that really has none."], "caution": "Some of these results are doubtful; see the notes after them.", "values": {"formation_energy_eV_per_atom": -2.077, "energy_above_hull_meV_per_atom": 0, "band_gap_eV": 0.0, "states_at_fermi_level_per_eV_per_atom": 0.14, "unenhanced_sommerfeld_coefficient_mJ_per_K2_per_mol_of_atoms": 0.32, "density_g_per_cm3": 4.9, "volume_Å3_per_atom": 9.48, "magnetic_order": "ferromagnetic", "kind_of_order_is_decided_in_this_method": true, "net_moment_μB_per_formula_unit": 2.0, "dimensions_of_bonding": 3, "is_polar": false, "nearest_neighbours_Å": {"Cr–O": 1.89}, "neighbours": {"Cr": "6 O (2 at 1.89 and 4 at 1.91 Å) [CrO₆ octahedron, angles 80 to 100°]", "O": "3 Cr (1 at 1.89 and 2 at 1.91 Å)"}, "shortest_distances_of_other_pairs_Å": {"Cr–Cr": 2.93}, "lowest_mixture_of_other_formulas": [{"formula": "Cr7O13", "space_group": "P-1", "share_of_atoms": 0.702, "formation_energy_eV_per_atom": -2.141, "structure_is_by_analogy": true}, {"formula": "Cr5O12", "space_group": "Pbcn", "share_of_atoms": 0.298, "formation_energy_eV_per_atom": -1.84, "structure_is_from": "the Materials Project"}], "energy_above_that_mixture_meV_per_atom": -26}, "measured": ["Measured at an unlisted temperature: a = 4.421 Å and c = 2.917 Å (Baur and Khan, Acta Crystallographica B, 1971; COD 9007540). The relaxed volume is 0.2% smaller. In the measured cell, the relaxed fractional coordinates put every atom within 0.01 Å of its measured place.", "The measured enthalpy of formation is −2.07 eV per atom, at 298 K, taken here to be of the form with space group P4_2/mnm (quoted by Stevanović et al., Physical Review B, 2012).", "The measured magnetic order is ferromagnetic (quoted by Lewis et al., arXiv:mtrl-th/9608006, 1996).", "The measured net moment is about 2 μB per formula unit, at 10 K, by magnetometry, on a powder (Wang et al., Nano-Micro Letters, 2014).", "The measured Curie temperature is 386.5 K, from Arrott plots of the magnetisation, on an epitaxial film (Yang et al., Physical Review B, 2001).", "The measured direction of the moments is along c, at 7 K, from magnetic hysteresis loops, on a bulk-like film of 1,000 nm (Miao et al., Physical Review B, 2005).", "The measured spin-wave stiffness is 112.3 meV Å², assuming an isotropic stiffness, from the magnetisation by Bloch's law (quoted by Sims et al., arXiv:0910.4671, 2009).", "The measured magnetocrystalline anisotropy constant is 0.045 MJ/m³, at 7 K, on a single crystal (quoted by Miao et al., Physical Review B, 2005).", "The measured bulk modulus is 235 GPa, by high-pressure x-ray diffraction (quoted by Huang et al., RSC Advances, 2018).", "The measured highest Raman-active phonon that isn't an LO mode is 682 cm⁻¹, by polarised Raman spectroscopy, on a single crystal (quoted by Maddox et al., Physical Review B, 2005).", "A measured enthalpy of formation is usually for about 298 K, and from the elements in their standard states. It includes zero-point motion and the heat that the compound and its elements take up from 0 K, which a calculated formation energy leaves out.", "A real order can be non-collinear, or repeat over a longer distance than any of the few arrangements that are calculated.", "A measured moment includes the orbital part, which a calculation without spin–orbit coupling leaves out.", "Measured: Sommerfeld coefficient 0.833 mJ/(K²·mol of atoms) (fit including T^3/2 magnon term, specific heat).", "Measured: density 4.8 g/cm³ (powder).", "Measured: density 4.89 g/cm³ (rutile, X-ray density).", "Measured: formation enthalpy -139.4 kcal/mol (298 K).", "Measured: formation enthalpy -582 kJ/mol (298 K).", "Measured: formation enthalpy -585 kJ/mol.", "Measured: saturation moment per atom 0.67 μB (approximate).", "Measured: saturation moment per atom 0.667 μB (tetragonal, low temperature).", "Measured: volume 9.50 Å³/atom (diffraction)."], "structure": {"cell": {"a": 4.41, "c": 2.925}, "sites": [["Cr", "2a", 0, 0, 0], ["O", "4f", 0.3025, 0.3025, 0]], "relaxed_in": "r²SCAN+U (U = 1 eV on Cr)", "before_relaxation": {"source": "a calculated one from the Open Quantum Materials Database", "space_group": "Pnnm", "cell": {"a": 4.282, "b": 4.543, "c": 2.951}, "sites": [["Cr", "2a", 0, 0, 0], ["O", "4g", 0.2769, 0.3249, 0]]}}, "notes_on_the_results": {"notes": ["The crystal's relaxation began in space group Pnnm with 6 atoms in the primitive cell, and ended within 0.03 Å of the higher symmetry of space group P4_2/mnm.", "Through its 6 O, Cr shares edges with 2 Cr, and corners with 8 Cr (Cr–O–Cr 130°).", "Learned potentials relaxed some other structures of this formula and put them higher, and DFT didn't calculate them. The nearest is in space group Pnma, and is estimated to lie about 90 meV per atom higher.", "The relaxed crystal is itself among the listed phases, one from the Materials Project, and the Materials Project or the COD lists a sample in its space group.", "Occupations of the d shells' natural orbitals, out of 1 for each spin, with U = 1 eV on Cr: Cr, majority 0.97, 0.86, 0.64, 0.41, 0.38 and minority 0.30 × 2, 0.14, 0.13, 0.10.", "The electrons with a U may settle in several states, and this is the lowest that a search found in this cell.", "Its electrons could fill whole bands, but these overlap the next by at least 0.84 eV.", "The crystal comes out as a metal with its U, which suits insulators: a U favours moments, and an order of charges or orbitals that would open a gap can be missed."]}, "run_times": {"relaxation_and_ground_state": ["The learned potential PET-OMat, first guess at the structure, which DFT may not use (6 atoms): 9 s on 4 vCPUs (AMD EPYC).", "r²SCAN+U single point, 29 runs: from 4 s (6 atoms, 448 k-points, light settings) to 41 s (24 atoms, 128 k-points, spin-polarised, light settings) on 4 vCPUs (AMD EPYC), summing to 6.0 min.", "r²SCAN+U single point, 4 runs (spin-polarised): from 9 s (12 atoms, 256 k-points, light settings) to 20 s (12 atoms, 780 k-points) on 16 vCPUs (AMD EPYC), summing to 58 s.", "r²SCAN+U search for the lowest filling of the orbitals, 2 runs (6 atoms, 54 k-points, spin-polarised, light settings): 3 to 4 s each on 4 vCPUs (AMD EPYC).", "r²SCAN+U relaxation, 7 runs (spin-polarised): from 9 s (6 atoms, 648 k-points, 7 steps) to 61 s (24 atoms, 384 k-points, 5 steps) on 16 vCPUs, summing to 3.3 min.", "r²SCAN+U single point with band energies (6 atoms, 1,536 k-points, bands at 344 k-points, spin-polarised): 10 s on 16 vCPUs (AMD EPYC).", "r²SCAN+U single point with band energies (6 atoms, 1,536 k-points, bands at 8 k-points, spin-polarised): 14 s on 4 vCPUs (AMD EPYC).", "Together these used 97 vCPU-minutes."]}}